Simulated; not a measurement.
{"formula": "La4Ag2Au5", "space_group": "P2/m", "property": "electric field gradients and quadrupole couplings", "method": {"name": "r²SCAN", "program": "dft", "known_error": "These runs use's own PAW data, which differ from the ground state's."}, "notes": ["The gradients are for atoms at rest. Vzz is the tensor's principal value of largest size. A coupling is the size of eQVzz/h, for the isotope's tabulated quadrupole moment Q (Stone, IAEA, INDC(NDS)-0833, 2021). A site's number counts its element's sites in the structure's order.", "Spin–orbit coupling is left out, which can move the gradients at and beside Au. In our tests it moved some heavy elements' by next to nothing, and Bi's in Bi₂Se₃ by over half."], "caution": "Some of these results are doubtful; see the notes after them.", "values": {"sites": {"La1": {"Vzz_1e21_V_per_m2": -5.05, "asymmetry": 0.15, "isotope": "139La", "quadrupole_coupling_size_MHz": 25.1, "highest_NQR_line_MHz": 5.38}, "La2": {"Vzz_1e21_V_per_m2": 2.28, "asymmetry": 0.39, "isotope": "139La", "quadrupole_coupling_size_MHz": 11.3, "highest_NQR_line_MHz": 2.39}, "Ag": {"Vzz_1e21_V_per_m2": 10.9, "asymmetry": 0.63}, "Au1": {"Vzz_1e21_V_per_m2": 22.7, "asymmetry": 0.9, "Vzz_axis": "along b", "isotope": "197Au", "quadrupole_coupling_size_MHz": 301, "highest_NQR_line_MHz": 169}, "Au2": {"Vzz_1e21_V_per_m2": 24.9, "asymmetry": 0.35, "Vzz_axis": "along b", "isotope": "197Au", "quadrupole_coupling_size_MHz": 329, "highest_NQR_line_MHz": 168}, "Au3": {"Vzz_1e21_V_per_m2": 24.2, "asymmetry": 0.56, "Vzz_axis": "along b", "isotope": "197Au", "quadrupole_coupling_size_MHz": 320, "highest_NQR_line_MHz": 168}}}, "structure": {"cell": {"a": 8.09, "b": 3.896, "c": 8.899, "beta": 92.72}, "sites": [["La", "2m", 0.2167, 0, 0.3564], ["La", "2m", 0.2672, 0, 0.8703], ["Ag", "2n", 0.4229, 0.5, 0.6253], ["Au", "1b", 0, 0.5, 0], ["Au", "2n", 0.086, 0.5, 0.6416], ["Au", "2n", 0.3778, 0.5, 0.1199]], "relaxed_in": "r²SCAN", "starting_structure": "a calculated one from the Alexandria database"}, "ground_state": {"method": "r²SCAN", "program": "dft", "energy_above_hull_meV_per_atom": 63, "magnetic_order": "none"}, "notes_on_the_results": {"notes": ["By Löwdin's projections in the DFT code, Au1's d orbitals hold 9.66 electrons, and dxy + dx²−y² − (dxz + dyz)/2 − dz² is −0.01, with z along the axis of Vzz; Au2's d orbitals hold 9.61 electrons, and dxy + dx²−y² − (dxz + dyz)/2 − dz² is 0.00, with z along the axis of Vzz; Au3's d orbitals hold 9.62 electrons, and dxy + dx²−y² − (dxz + dyz)/2 − dz² is 0.00, with z along the axis of Vzz. These counts move charge from anions to cations, so they compare only between sites with like neighbours, and to about 0.03 electron. A positive imbalance makes Vzz more positive, but uneven p orbitals, which aren't counted, often outweigh it.", "The gradient at Au1, Au2 and Au3 is less sure than the known error says. Those of linear gold(I) were 11 to 38% too small, and those of square-planar gold(III) up to 1.9 mm/s off, most of all where the measured one is near zero.", "At La1, La2 and Ag, a coarser mesh of k-points may change the gradient by up to a quarter, or by 0.04 × 10²¹ V/m² where it is small.", "Where the asymmetry is near 1, Vzz's sign and axis say little."]}, "run_times": {"this_property": ["r²SCAN single point with electric field gradients (11 atoms, 640 k-points): 61 s on 16 vCPUs (Intel Xeon).", "r²SCAN single point with electric field gradients on a coarser k-mesh as a check (11 atoms, 330 k-points): 1.9 min on 4 vCPUs (Intel Xeon).", "r²SCAN single point (11 atoms, 330 k-points): 61 s on 16 vCPUs (Intel Xeon).", "Together these used 40 vCPU-minutes."]}}